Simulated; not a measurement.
{"formula": "PbHfS3", "space_group": "Pnma", "property": "Bader charges", "method": {"name": "r²SCAN, with Bader's analysis of the density", "program": "our DFT code", "known_error": "In our tests on over 100 crystals, our DFT code's and VASP's mean charges of an element differed by 0.01 e in the median, and by about 0.3 e at most, in perchlorates, where our DFT code's match a calculation with all the electrons."}, "notes": ["Sites are numbered by element in the order of the structure's list, and are given only where an element's atoms differ by 0.05 e or more.", "A Bader charge is not an oxidation state: in a salt it's usually smaller, and in an alloy it also counts how the atoms share the space.", "Our own script averages the atoms' charges, and gives any maximum of the density on a bond between two like atoms of a non-metal or metalloid to those atoms.", "The values leave out spin–orbit coupling."], "caution": "The crystal's structure or ground state is in some doubt; see the notes after the results.", "structure": {"cell": {"a": 9.181, "b": 3.765, "c": 14.055}, "sites": [["Pb", "4c", 0.0249, 0.25, 0.1734], ["Hf", "4c", 0.1644, 0.25, 0.5492], ["S", "4c", 0.0107, 0.25, 0.3961], ["S", "4c", 0.1725, 0.25, 0.9911], ["S", "4c", 0.2696, 0.25, 0.7131]], "relaxed_in": "r²SCAN", "starting_structure": "a measured one from the Crystallography Open Database"}, "values": {"mean_charges_e": {"Pb": 1.09, "Hf": 2.26, "S": -1.12}, "charges_of_unlike_sites_e": {"S1": -1.19, "S2": -1.14, "S3": -1.02}, "mean_basin_volumes_Å3": {"Pb": 25.5, "Hf": 12.3, "S": 27.9}}, "ground_state": {"method": "r²SCAN", "program": "our DFT code", "energy_above_hull_meV_per_atom": 0, "magnetic_order": "none"}, "notes_on_the_results": {"notes": ["The remaining notes are on the crystal's structure and ground state.", "Spin–orbit coupling narrows the gap in r²SCAN little, if at all. In our tests on such compounds of Pb, Bi or Po, that gap was typically 20 to 30% narrower than HSE06's, which may itself be too wide."]}, "run_times": {"this_property": ["Our DFT code, r²SCAN single point with Bader charges (20 atoms, 84 k-points): 37 s on 4 vCPUs (AMD EPYC)."]}}